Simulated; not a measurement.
{"formula": "PdRuF6", "space_group": "R-3", "property": "magnetic ground state among collinear orders", "method": {"name": "r²SCAN", "program": "dft", "known_error": "On insulators without a U in our tests, it told rightly whether a magnet has a net moment or is an antiferromagnet in 124 of 135, missed measured ordered moments by 0.4 μB on average, and gave an order to 9 of 22 that really have none. Its competing phases and elements may have used one too. Put on one zero, their energies agreed within 0.13 meV per atom in nine of ten, but about one magnetic run in fifty ended in another state."}, "notes": ["The moments are spins alone, and a site's is that within a sphere whose radius is about 0.4 of its atom's shortest bond. That holds only a third to three quarters of a 4d or 5d ion's spin."], "caution": "Some of these results are doubtful; see the notes after them.", "values": {"magnetic_order": "antiferromagnetic", "kind_of_order_is_decided_in_this_method": false, "net_moment_μB_per_formula_unit": 0.0, "site_moments_μB": {"Pd": [1.34, -1.34], "Ru": [1.15, -1.15], "F": [0.11, -0.11, 0.0]}, "list_of_orders": [{"order": "the ground state's order (spins opposed in 2/3 of the Pd–Ru pairs at 3.79 Å and 2/3 of the Pd–Pd pairs at 5.59 Å)", "energy_meV_per_magnetic_atom": -47}, {"order": "spins opposed in 1/3 of the Pd–Ru pairs at 3.79 Å and 2/3 of the Pd–Pd pairs at 5.59 Å", "energy_meV_per_magnetic_atom": -46}, {"order": "spins opposed in half of the Pd–Ru pairs at 3.79 Å and 2/3 of the Pd–Pd pairs at 5.59 Å", "energy_meV_per_magnetic_atom": -43}, {"order": "parallel spins", "energy_meV_per_magnetic_atom": 0}, {"order": "Pd opposed to Ru (spins opposed in all of the Pd–Ru pairs at 3.79 Å and none of the Pd–Pd pairs at 5.59 Å)", "energy_meV_per_magnetic_atom": 27}]}, "structure": {"cell": {"a": 5.048, "c": 14.259}, "sites": [["Pd", "3a", 0, 0, 0], ["Ru", "3b", 0, 0, 0.5], ["F", "18f", -0.0066, 0.3052, 0.579]], "relaxed_in": "r²SCAN", "starting_structure": "a calculated one, made by putting other elements into a structure from the Materials Project or the Crystallography Open Database and relaxing it with the learned potential PET-OMat"}, "ground_state": {"method": "r²SCAN", "program": "dft", "energy_above_hull_meV_per_atom": 0}, "notes_on_the_results": {"notes": ["By their coarse meshes of k-points, the list's energies can be several meV off.", "The magnetic order is undecided, since the states that were compared may fill their orbitals differently. The values are for the one that ends lowest. Spins are opposed in 2/3 of the Pd–Ru pairs at 3.76 Å and in 2/3 of the Pd–Pd pairs at 5.05 Å. The spins form alternating (110) layers, 2.5 Å apart.", "This is the lowest state found from 16 collinear starts. The list's distances and energies, per Pd or Ru atom, are from rougher runs with fewer k-points, on the structure to which parallel spins first relaxed. With the two compared states relaxed and with the full k-points, this state lies 32 meV per Pd or Ru atom below parallel spins. The list leaves out further states, from −32 up. In the list, the states at 0 and +27 are metals.", "The starting structure's symmetry leaves electrons in a partly filled degenerate level, which this order's lower symmetry splits. Parallel spins weren't found with it split alike, so the difference between the two isn't a coupling of spins alone.", "In its magnetic order, a distortion strains the crystal by up to 0.4% and shifts atoms by up to 0.02 Å, which is averaged out in the structure that is given. Before that averaging, Ru has 6 F (2 at 1.91, 2 at 1.93 and 2 at 1.94 Å).", "Without a U, the gap in r²SCAN of a compound with moments on an open d shell can be several times too narrow.", "The ground state leaves out spin–orbit coupling, which is strong on Ru, and can change or remove the moments, and with them the order and any gap."]}}